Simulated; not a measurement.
{"formula": "Ca2SiO4", "space_group": "Pnma", "property": "point defect", "of": {"defect": "interstitial H"}, "method": {"name": "DD-RSH-CAM supercell at one k-point, with the atoms relaxed from where r²SCAN left them after a search in PBEsol, and corrected for its size, with r²SCAN's changes of energy in a larger supercell of 280 atoms", "program": "VASP 6.6.1, with our DFT code for the band gap and the permittivities, and pydefect 0.10.1 for the correction", "known_error": "Hydrogen's levels were 0.13 eV from measured ones on average in eight semiconductors, though in wide gaps it came out deep where a shallow state is also seen; those tests had no larger supercell and no relaxation in the hybrid."}, "notes": ["Charges from +1 to −1 were calculated, in a supercell of 112 atoms whose images lie 12.2 Å apart. There, at one mean-value k-point, away from Γ, VASP relaxed 22 defect structures with PBEsol, and then, with r²SCAN, the best at each charge that the defect held. A relaxation stops, often at its first step in the second functional, once it is predicted to gain under 4 meV more in the first or 8 meV in the second, and that gain is counted. One that runs out of steps may have up to 50 meV left. The size correction (after Kumagai and Oba) uses a static permittivity of 7.2 to 8.1 by axis.", "VASP then relaxed the perfect cell and three of the defect's structures in DD-RSH-CAM, on the same lattice. The perfect cell's atoms moved by up to 0.03 Å, which gained 0.44 eV, and the defect's structures were given the same moves beforehand. The valence-band top is the perfect cell's highest level, moved by r²SCAN's step from its k-point to the true top, and the gap of 8.2 eV is DD-RSH-CAM's by our DFT code. DD-RSH-CAM's share of exact exchange falls from 100% at short range to 35% at long range, which is the inverse of the crystal's electronic permittivity, and is half way between at 0.3 Å.", "Only its likeliest places were calculated, so a lower one may have been missed. Only the nearest neighbours are listed, so longer bonds may be left out.", "In our tests on nine oxides of Zn, Cd or main-group metals, DD-RSH-CAM's gap was always wider than the measured one, by 0.7 eV on average. So this gap may be too wide, and levels may lie nearer one edge or both than is given.", "The remaining notes are on the crystal's structure and ground state.", "The gap in r²SCAN is typically 20 to 30% too narrow, by our tests."], "values": {"host_band_gap_eV": 8.17, "stable_charges": [1, -1], "transition_levels": [{"charges": "+1/-1", "above_valence_band_eV": 5.44, "below_conduction_band_eV": 2.73}]}, "structure": {"cell": {"a": 11.206, "b": 6.748, "c": 5.075}, "sites": [["Ca", "4a", 0, 0, 0], ["Ca", "4c", 0.2193, 0.25, 0.4903], ["Si", "4c", 0.4036, 0.25, 0.9272], ["O", "4c", 0.0391, 0.25, 0.7028], ["O", "4c", 0.4073, 0.25, 0.2475], ["O", "8d", 0.1623, 0.5555, 0.297]], "relaxed_in": "r²SCAN", "starting_structure": "a measured one from the Crystallography Open Database"}, "ground_state": {"method": "r²SCAN", "program": "our DFT code", "energy_above_hull_meV_per_atom": 0, "magnetic_order": "none"}, "notes_on_the_results": {"notes": ["With r²SCAN, VASP also relaxed the states that are stable or nearly so in a larger supercell, of 280 atoms whose images lie 16.6 Å apart, and corrected them likewise. That changed their energies by 0.00 eV at +1, 0.00 eV at 0 and −0.01 eV at −1. DD-RSH-CAM wasn't run in that cell, and its energies at those charges are given the same changes.", "As the Fermi level rises through the gap, the defect's charge goes from +1 to −1. (+1/−1) lies 5.44 eV above the valence-band top and 2.73 eV below the conduction-band bottom. It takes more than one electron at once (negative U), and there the charge 0 lies 1.33 eV higher.", "Counting from the valence-band top, the study from r²SCAN's energies, in HSE06's gap of 5.9 eV, has (+1/−1) at 3.73 eV. That puts (+1/−1) 2.20 eV below HSE06's conduction-band bottom.", "At a charge of +1, it has 1 O at 0.97 Å. At a charge of −1, it has 3 Ca at 2.17 Å and 3 O at 2.43 to 2.58 Å.", "The defect's own relaxation in DD-RSH-CAM gained 0.07 eV at +1, 0.01 eV at 0 and 0.01 eV at −1.", "From H₂ gas at 1000 K and 1 bar, whatever else that would form, H⁺ costs −3.61 eV with the Fermi level at the valence-band top."]}, "run_times": {"this_property": ["Our DFT code, r²SCAN DFPT permittivity and Born charges with their ground state (28 atoms, 24 k-points, further k-points of its own for the field's response): 17 s on 16 vCPUs (AMD EPYC).", "Our DFT code, RPA@r²SCAN dielectric matrix at one q-point with its ground state (28 atoms, 2 k-points, 1,601 empty bands, 150 eV screening cutoff): 43 s on 16 vCPUs (AMD EPYC).", "Our DFT code, DD-RSH-CAM single point (28 atoms, 18 k-points): 89 s on 16 vCPUs (AMD EPYC).", "Our DFT code, DD-RSH-CAM's screened stand-in single point with band energies (28 atoms, 18 k-points, bands at 8 k-points): 3.7 min on 16 vCPUs (AMD EPYC).", "Our DFT code, r²SCAN single point (28 atoms, 24 k-points): 14 s on 4 vCPUs (AMD EPYC).", "Our DFT code, HSE06 single point with band energies (28 atoms, 18 k-points, bands at 8 k-points): 2.5 min on 16 vCPUs (AMD EPYC).", "Our DFT code, r²SCAN single point with band energies (28 atoms, 64 k-points, bands at 4 k-points): 24 s on 4 vCPUs (AMD EPYC).", "Our DFT code, r²SCAN DFPT Γ-point phonons, permittivity and Born charges with their ground state (28 atoms, 24 k-points, further k-points of its own for the field's response): 63 s on 16 vCPUs (AMD EPYC).", "pydefect, finite-size charge corrections, 25 runs: 2 to 3 s each on 4 vCPUs, summing to 52 s.", "Its runs, timed or not, include those on the perfect crystal, and the semilocal search for the defect's structures."]}}